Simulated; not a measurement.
{"formula": "CaIn2Sn6", "space_group": "C2/m", "property": "relaxed structure and formation energy", "method": {"name": "r²SCAN", "program": "dft", "known_error": "On alloys and other crystals with few anions or none in our tests, it missed measured formation enthalpies by 0.05 eV per atom and volumes by 1.5% on average. Its competing phases and elements may have used any of our builds. Put on one zero, their energies agreed within 0.13 meV per atom in nine of ten, but about one magnetic run in fifty ended in another state."}, "notes": ["The values with spin–orbit coupling rest on a further run, with no atom moved. All the others leave it out.", "The hull is built from a list of measured and predicted phases of these elements, in the same method. Most of those were relaxed by a learned potential and then loosely by DFT, which in a few left the potential's cell as it was.", "The states at the Fermi level are averaged over about 0.1 eV.", "A label such as Sn1 counts that element's sites, in the structure's order.", "The formation energy is relative to fcc Ca, tetragonal In and grey Sn.", "Our list of phases has no other structure of this formula, so none was compared.", "r²SCAN puts grey tin, the reference for Sn, about 0.1 eV per atom too far below white tin, the metal (against the real difference in Mehl et al., arXiv:2010.07168). So a metal's formation energy can be about 0.1 eV too high for each Sn atom, as our fit to measured intermetallics also finds, with a wide scatter. That changes its energy above the hull only where elemental Sn is a competing phase."], "structure": {"cell": {"a": 6.732, "b": 16.27, "c": 4.761, "beta": 108.87}, "sites": [["Ca", "2a", 0, 0, 0], ["In", "4h", 0, 0.1594, 0.5], ["Sn", "4i", 0.3645, 0, 0.6871], ["Sn", "8j", 0.1607, 0.3314, 0.8379]], "relaxed_in": "r²SCAN", "before_relaxation": {"source": "a calculated one from the Alexandria database", "space_group": "C2/m", "cell": {"a": 6.747, "b": 16.132, "c": 4.903, "beta": 109.98}, "sites": [["Ca", "2a", 0, 0, 0], ["In", "4h", 0, 0.1584, 0.5], ["Sn", "4i", 0.3623, 0, 0.6849], ["Sn", "8j", 0.1599, 0.3339, 0.8367]]}}, "values": {"formation_energy_eV_per_atom": -0.056, "energy_above_hull_meV_per_atom": 142, "cohesive_energy_eV_per_atom": 2.99, "band_gap_eV": 0.0, "states_at_fermi_level_per_eV_per_atom": 0.44, "unenhanced_sommerfeld_coefficient_mJ_per_K2_per_mol_of_atoms": 1.03, "density_g_per_cm3": 6.61, "volume_Å3_per_atom": 27.42, "magnetic_order": "none", "formation_energy_with_spin_orbit_eV_per_atom": -0.056, "band_gap_with_spin_orbit_eV": 0.0, "states_at_fermi_level_with_spin_orbit_per_eV_per_atom": 0.44, "dimensions_of_bonding": 3, "is_polar": false, "nearest_neighbours_Å": {"Sn–Sn": 2.93, "In–Sn": 3.19, "Ca–Sn": 3.26}, "neighbours": {"Ca": "8 Sn (2 at 3.26, 2 at 3.40 and 4 at 3.49 Å) and 4 In at 3.52 Å [cuboctahedron; 2 more Sn at 4.05 Å]", "In": "8 Sn at 3.19 to 3.48 Å and 2 Ca at 3.52 Å", "Sn1": "8 Sn (2 at 2.93 to 2.95 and 6 at 3.33 to 3.68 Å), 2 Ca at 3.26 and 3.40 Å and 2 In at 3.48 Å [1 more Ca at 4.05 Å]", "Sn2": "6 Sn at 3.04 to 3.68 Å, 3 In (1 at 3.19, 1 at 3.23 and 1 at 3.24 Å) and 1 Ca at 3.49 Å"}, "lowest_mixture_of_other_formulas": [{"formula": "Sn", "share_of_atoms": 0.667}, {"formula": "CaIn2", "space_group": "P6_3/mmc", "share_of_atoms": 0.333, "formation_energy_eV_per_atom": -0.594, "structure_is_from": "the Materials Project"}], "energy_above_that_mixture_meV_per_atom": 142}, "notes_on_the_results": {"notes": ["DFT reaches this structure both by itself and after a learned potential has taken the relaxation's first steps. No distortion of lower symmetry was looked for, except any that an order of spins or orbitals brings, so the crystal may be unstable against one.", "No moments survive from a start with parallel spins."]}, "run_times": {"relaxation_and_ground_state": ["The learned potential PET-MAD, first guess at the structure, which DFT may not use (9 atoms): 12 s on 4 vCPUs (AMD EPYC).", "r²SCAN single point, 4 runs (9 atoms): from 11 s (160 k-points, light settings) to 14 s (40 k-points, spin-polarised) on 4 vCPUs (AMD EPYC), summing to 49 s.", "r²SCAN single point, 4 runs (9 atoms): from 8 s (160 k-points, spin-polarised, light settings) to 11 s (384 k-points) on 16 vCPUs (AMD EPYC), summing to 35 s.", "r²SCAN relaxation, 5 runs (9 atoms): from 7 s (60 k-points, 5 steps) to 31 s (384 k-points, 6 steps) on 16 vCPUs (AMD EPYC), summing to 1.7 min.", "r²SCAN single point with band energies (9 atoms, 192 k-points, bands at 283 k-points): 11 s on 16 vCPUs (AMD EPYC).", "r²SCAN single point with density of states (9 atoms, 81 k-points, 648-point k-mesh for the density of states): 7 s on 16 vCPUs (AMD EPYC).", "r²SCAN+SOC single point with density of states (9 atoms, 81 k-points, 648-point k-mesh for the density of states): 31 s on 16 vCPUs (AMD EPYC).", "Together these used 54 vCPU-minutes."]}}